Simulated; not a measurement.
{"formula": "YOS", "space_group": "Cmce", "property": "large polarons", "method": {"name": "r²SCAN, by Fröhlich's model and Feynman's solution of it, from the band masses, the Born charges and the vibrations at Γ", "program": "dft", "known_error": "In our tests on six simple semiconductors and halides, the electrons' coupling lay within 20% of the value that follows from measurements in five (listed by Devreese, arXiv:cond-mat/0004497) and was half of it in CuCl (whose measured phonon we took from memory), and holes, edges of d or f bands and compounds of Pb, Bi or Po weren't tested."}, "notes": ["Masses are in electron masses, at the polar phonons' energy from each band edge, and α is the Fröhlich coupling. The model leaves out short-range forces, which can trap a carrier whatever its α.", "Here k is in the reciprocal vectors of the cell that is given.", "The remaining notes are on the crystal's structure and ground state.", "The gap in r²SCAN is typically 20 to 30% too narrow, by our tests."], "caution": "Some of these results are doubtful; see the notes after them.", "structure": {"cell": {"a": 12.416, "b": 5.668, "c": 5.659}, "sites": [["Y", "8d", 0.1644, 0, 0], ["O", "8e", 0.25, 0.2421, 0.25], ["S", "8f", 0, 0.1301, 0.6307]], "relaxed_in": "r²SCAN", "starting_structure": "a calculated one from the Alexandria database"}, "values": {"electron_frohlich_coupling": 2.08, "electron_polaron_binding_meV": 103, "electron_polaron_mass_m_e": 1.2, "hole_frohlich_coupling": 1.72, "hole_polaron_binding_meV": 85, "hole_polaron_mass_m_e": 0.92, "mean_longitudinal_polar_phonon_meV": 48}, "ground_state": {"method": "r²SCAN", "program": "dft", "energy_above_hull_meV_per_atom": 38, "magnetic_order": "none"}, "notes_on_the_results": {"notes": ["ε∞ is 5.51 and ε₀ is 14.2, and 1/ε∞ − 1/ε₀, as a mean over directions, is 0.112. The longitudinal polar modes that screen most lie between 25 and 67 meV.", "Electrons, at a point near k = (1, 0.25, 0.27): the conductivity mass is 0.54, and α uses ⟨√m⟩² = 1.1. Summed over the polar modes, α is 2.08, and with a mean phonon of 48 meV the length √(ħ/2mω) is 8.4 Å. The polaron is bound by 103 meV, and its mass is 1.2. With the band's anisotropy, the coupling is taken to add to the polaron's mass as α = 3.51 would in a round band. By direction and band, the masses run from about 0.20 to 8.1 or more, so one mass stands for them only roughly. At 0.51 Å⁻¹ from this edge the band is still within 0.04 eV of it, where even the heaviest fitted mass would put it 0.12 eV away. So the band is flatter along that way than the model takes it to be, or has another valley there, and these carriers' values are rough.", "Holes, at the zone-boundary point k = (1, 0, 0): the conductivity mass is 0.61, and α uses ⟨√m⟩² = 0.75. Summed over the polar modes, α is 1.72, and with a mean phonon of 48 meV the length √(ħ/2mω) is 10.2 Å. The polaron is bound by 85.1 meV, and its mass is 0.92. With the band's anisotropy, the coupling is taken to add to the polaron's mass as α = 2.13 would in a round band. By direction and band, the masses run from about 0.42 to 4.7 or more, so one mass stands for them only roughly."]}, "run_times": {"this_property": ["r²SCAN DFPT Γ-point phonons, permittivity and Born charges with their ground state (12 atoms, 96 k-points, further k-points of its own for the field's response): 54 s on 16 vCPUs (Intel Xeon).", "r²SCAN single point with band energies (12 atoms, 48 k-points, bands at 203 k-points): 11 s on 16 vCPUs (Intel Xeon).", "r²SCAN single point with band energies (12 atoms, 48 k-points, bands at 56 k-points): 17 s on 4 vCPUs (Intel Xeon).", "Together these used 18 vCPU-minutes."]}}